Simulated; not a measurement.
{"formula": "Rb3LiZn2F9", "space_group": "P-3m1", "property": "band gap", "method": {"name": "HSE06, without phonons or spin–orbit coupling", "program": "dft", "known_error": "In our tests HSE06 and r²SCAN disagreed on which magnets are half-metals, as on Co₂MnSi and Co₂FeSi, and we have no test of one spin's gap against measurement."}, "notes": ["HSE06 exaggerates a metal's splitting of the spins, and can make a half-metal of one that really has no such gap, or no moments.", "The calculation keeps the crystal's symmetry, so it could miss a gap that needs orbitals or charges to order, or atoms to pair.", "The remaining notes are on the crystal's structure and ground state.", "Without a U, r²SCAN can turn an insulating oxide or halide with moments into a metal.", "r²SCAN can give a metal moments that are too large, or that the real one lacks, and can choose the wrong order."], "caution": "The crystal's structure or ground state is in some doubt; see the notes after the results.", "structure": {"cell": {"a": 5.766, "c": 7.096}, "sites": [["Rb", "1a", 0, 0, 0], ["Rb", "2d", "1/3", "2/3", 0.3433], ["Li", "1b", 0, 0, 0.5], ["Zn", "2d", "1/3", "2/3", 0.8313], ["F", "3e", 0.5, 0, 0], ["F", "6i", 0.1708, 0.8292, 0.6778]], "relaxed_in": "r²SCAN", "starting_structure": "a calculated one from the Alexandria database"}, "values": {"band_gap_eV": 0.0, "gap_of_one_spin_eV": 8.21, "sizes_of_the_largest_moments_within_atomic_spheres_μB": {"Zn": 0.13, "F": 0.1}}, "ground_state": {"method": "r²SCAN", "program": "dft", "energy_above_hull_meV_per_atom": 3, "band_gap_eV": 0.0, "magnetic_order": "ferromagnetic", "kind_of_order_is_decided_in_this_method": false}, "notes_on_the_results": {"notes": ["It is a half-metal in HSE06: the majority spin has a gap of 8.21 eV, with the Fermi level about 0.8 eV above the gap's lower edge.", "In r²SCAN it is a half-metal too.", "The remaining notes are on the crystal's structure and ground state.", "The magnetic order is undecided, since the lowest states are too close to rank with confidence.", "The Zn ions lie on a symmetry axis and, by a rough count from the net moment, may have their d level partly filled, and no run started from a Jahn–Teller distortion that alternates from ion to ion. So r²SCAN could have missed a gap that needs such a distortion, or an order of the orbitals or charges.", "The ground state's Fermi level lies about 0.2 eV below a gap of about 6.1 eV, with 1 hole between them for every 15 atoms."]}, "run_times": {"this_property": ["HSE06 single point with band energies (15 atoms, 100 k-points, bands at 7 k-points, spin-polarised): 85 s on 16 vCPUs (Intel Xeon)."]}}